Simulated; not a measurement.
{"formula": "PdCuAl3", "space_group": "Cmc2_1", "property": "orbital make-up of the electronic states", "method": {"name": "r²SCAN, with Löwdin's projections of the states", "program": "our DFT code", "known_error": "In our tests on 61 crystals, our DFT code and VASP agreed within 0.05 eV on a centre and 1 point on a share nine times in ten, but another choice of orbitals often changes a share by 10 to 60% of itself, and typically moves a centre by 0.1 eV, or by 0.3 for an early metal's d and 0.7 for a metal's p."}, "notes": ["Our DFT code projects the states on free atoms' orbitals, made orthogonal by Löwdin's method, and our own script averages over energy, so counts and shares are approximate.", "A shell's centre is the mean energy of the middle 80% of its filled states, over all its element's atoms, and its marks are the means around their 10% and 90% points. Its count includes its share of the bonds, so a formally empty shell has one too.", "Energies are from the Fermi level, and states are counted down to −12 eV, or −17 for Al 3p. A shell may have gaps between its marks, so its centre is a mean and needn't be a level. Weight in a distant band can pull a mark far out, and the centre too.", "Densities of states are of both spins, and are converged to about 5%, except beside narrow peaks and in dips. Those at the Fermi level are averaged over about 0.1 eV, so beside a steep edge they take in its tail."], "caution": "Some of these results are doubtful; see the notes after them.", "values": {"filled_shells": {"Pd 4d": {"electrons_per_atom": 9.3, "centre_eV": -4.68, "lower_mark_eV": -6.4, "upper_mark_eV": -2.9}, "Cu 3d": {"electrons_per_atom": 9.7, "centre_eV": -4.21, "lower_mark_eV": -5.3, "upper_mark_eV": -3.2}, "Al 3p": {"electrons_per_atom": 2.3, "centre_eV": -4.65, "lower_mark_eV": -8.8, "upper_mark_eV": -1.1}}, "states_at_the_fermi_level_per_eV_per_atom": 0.15, "mean_states_per_eV_per_atom_in_ranges_from_the_fermi_level": {"−1.5 to 0 eV": 0.23, "−0.3 to 0 eV": 0.19, "0 to 0.3 eV": 0.14, "0 to 1.5 eV": 0.32}, "shares_at_the_fermi_level_percent": {"Al 3p": 42, "Pd 4d": 10, "Cu 3d": 5, "the rest": 43}, "states_at_the_fermi_level_per_eV_per_atom_of_its_element": {"Pd 4d": 0.074, "Cu 3d": 0.04, "Al 3p": 0.11}}, "structure": {"cell": {"a": 4.467, "b": 13.67, "c": 4.658}, "sites": [["Pd", "4a", 0, 0.1422, 0], ["Cu", "4a", 0, 0.3602, 0.1198], ["Al", "4a", 0, 0.054, 0.5006], ["Al", "4a", 0, 0.2476, 0.5412], ["Al", "4a", 0, 0.444, 0.6234]], "relaxed_in": "r²SCAN", "starting_structure": "a calculated one from the Alexandria database"}, "ground_state": {"method": "r²SCAN", "program": "our DFT code", "energy_above_hull_meV_per_atom": 106, "magnetic_order": "none"}, "notes_on_the_results": {"notes": ["Within 1.5 eV of the Fermi level the density of states, per eV and atom and averaged over about 0.1 eV, is highest (0.53) at +0.70 eV. Within 1.5 eV of the Fermi level it is lowest (0.14) at +0.15 eV.", "The rest of the states lies in shells that aren't named, such as most elements' outer s, or in no orbital, as between the atoms. At the Fermi level it is so large that the named shells are a poor description. Most metals' empty p shells aren't projected on, so their neighbours' counts and shares take in part of that weight.", "The remaining notes are on the crystal's structure and ground state.", "The crystal lies 106 meV per atom above another structure of this formula, one built by analogy with a form of PdPtAl₃, in space group P3m1."]}, "run_times": {"this_property": ["Our DFT code, r²SCAN single point with density of states (10 atoms, 648 k-points, 3,584-point k-mesh for the density of states): 1.7 min on 16 vCPUs (Intel Xeon)."]}}